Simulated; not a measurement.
{"formula": "PbGeTe2", "space_group": "R-3m", "property": "spin–orbit splittings at the band edges", "method": {"name": "r²SCAN with spin–orbit coupling", "program": "dft", "known_error": "In our tests on 11 semiconductors with no atom heavier than tellurium, r²SCAN's split-off energies were typically 5% under the measured ones (in Carrier and Wei, arXiv:cond-mat/0403409), while its gaps are usually too narrow, and its spin splittings have had only one test against measurement (Sakano et al., arXiv:1205.3005)."}, "notes": ["The bands, and so the gap, were made self-consistent with spin–orbit coupling, with no atom moved.", "The crystal has an inversion, which with time reversal keeps every level twofold, so no band's spins are split.", "Coordinates of k are in the reciprocal axes of the conventional cell.", "The remaining notes are on the crystal's structure and ground state.", "The ground state's two gaps alone don't show whether spin–orbit coupling has inverted the bands.", "Without spin–orbit coupling, the gap in r²SCAN+rVV10 of a compound of Pb, Bi or Po can be far wider than the real one, as it is in PbTe and Bi₂Te₃.", "With spin–orbit coupling a gap in r²SCAN+rVV10 is usually too narrow, unless the bands are inverted, so it needn't be nearer the real one than the gap without."], "caution": "Some of these results are doubtful; see the notes after them.", "values": {"r²SCAN_gap_without_the_coupling_eV": 0.74, "r²SCAN_gap_with_the_coupling_eV": 0.11, "valence_top_at": "Γ", "conduction_bottom_at": "zone-boundary point k = (0, 0.5, 1)", "valence_spin_splitting_meV": 0, "valence_spin_splitting_coefficient_α_eV_Å": 0, "conduction_spin_splitting_meV": 0, "conduction_spin_splitting_coefficient_α_eV_Å": 0}, "structure": {"cell": {"a": 4.377, "c": 21.758}, "sites": [["Pb", "3a", 0, 0, 0], ["Ge", "3b", 0, 0, 0.5], ["Te", "6c", 0, 0, 0.2415]], "relaxed_in": "r²SCAN+rVV10", "starting_structure": "a calculated one from the Alexandria database"}, "ground_state": {"method": "r²SCAN+rVV10", "program": "dft", "energy_above_hull_meV_per_atom": 50, "magnetic_order": "none"}, "notes_on_the_results": {"notes": ["In so narrow a gap the coupling may have inverted the bands, which this calculation doesn't check.", "Without the coupling, the valence edge at Γ has three levels within 1.24 eV. With it, the second pair of levels there lies 1.06 eV lower than the first, and the third 1.56 eV lower. The closest fit to one threefold level has a split-off energy of 641 meV. That doesn't count as a value, since levels so far apart may be unrelated, and fit by chance.", "Without the coupling, the conduction edge at the zone-boundary point k = (0, 0.5, 1) has three levels within 211 meV. With it, the second pair of levels there lies 877 meV higher than the first, and the third 1.04 eV higher. The closest fit to one threefold level has a split-off energy of 943 meV. That doesn't count as a value, since the coupling may have carried them past the other edge."]}, "run_times": {"this_property": ["r²SCAN single point, 2 runs (4 atoms): 8 s (392 k-points) and 9 s (108 k-points) on 4 vCPUs (Intel Xeon).", "r²SCAN single point with band energies, 2 runs (4 atoms, 196 k-points): 10 s (bands at 37 k-points) and 12 s (bands at 98 k-points) on 4 vCPUs (Intel Xeon).", "r²SCAN+SOC single point with band energies (4 atoms, 108 k-points, with a search for the band edges over many further k-points): 6 s on 16 vCPUs (Intel Xeon).", "Together these used 4.2 vCPU-minutes."]}}